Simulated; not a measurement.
{"formula": "GeP", "space_group": "P-3m1", "property": "Bader charges", "method": {"name": "r²SCAN+rVV10, with Bader's analysis of the density", "program": "our DFT code", "known_error": "In our tests on over 100 crystals, our DFT code's and VASP's mean charges of an element differed by 0.01 e in the median, and by about 0.3 e at most, in perchlorates, where our DFT code's match a calculation with all the electrons."}, "notes": ["A Bader charge is not an oxidation state: in a salt it's usually smaller, and in an alloy it also counts how the atoms share the space.", "Our own script averages the atoms' charges, and gives any maximum of the density on a bond between two like atoms of a non-metal or metalloid to those atoms.", "Electrons between the atoms, as in an electride, count as an atom's unless the density has a maximum there."], "caution": "The crystal's structure or ground state is in some doubt; see the notes after the results.", "values": {"mean_charges_e": {"Ge": 0.52, "P": -0.52}, "mean_basin_volumes_Å3": {"Ge": 17.9, "P": 25.8}}, "structure": {"cell": {"a": 3.635, "c": 7.636}, "sites": [["Ge", "2c", 0, 0, 0.1602], ["P", "2d", "1/3", "2/3", 0.2962]], "relaxed_in": "r²SCAN+rVV10", "starting_structure": "a calculated one from the Alexandria database"}, "ground_state": {"method": "r²SCAN+rVV10", "program": "our DFT code", "energy_above_hull_meV_per_atom": 22, "magnetic_order": "none"}, "notes_on_the_results": {"notes": ["The remaining notes are on the crystal's structure and ground state.", "The crystal lies 22 meV per atom above another structure of this formula, a measured one (COD 1562070) in space group C2/m.", "The ground state's bands, in r²SCAN+rVV10, touch or overlap only slightly, and that functional can close a real gap."]}, "run_times": {"this_property": ["Our DFT code, r²SCAN+rVV10 single point with Bader charges (4 atoms, 500 k-points): 10 s on 4 vCPUs (Intel Xeon)."]}}